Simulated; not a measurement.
{"formula": "Hf4RhIr3", "space_group": "I4/mmm", "property": "Bader charges", "method": {"name": "r²SCAN, with Bader's analysis of the density", "program": "our DFT code", "known_error": "In our tests on over 100 crystals, our DFT code's and VASP's mean charges of an element differed by 0.01 e in the median, and by about 0.3 e at most, in perchlorates, where our DFT code's match a calculation with all the electrons."}, "notes": ["Sites are numbered by element in the order of the structure's list, and are given only where an element's atoms differ by 0.05 e or more.", "A Bader charge is not an oxidation state: in a salt it's usually smaller, and in an alloy it also counts how the atoms share the space.", "Our own script averages the atoms' charges, and gives any maximum of the density on a bond between two like atoms of a non-metal or metalloid to those atoms.", "Electrons between the atoms, as in an electride, count as an atom's unless the density has a maximum there.", "The values leave out spin–orbit coupling."], "structure": {"cell": {"a": 4.551, "c": 13.527}, "sites": [["Hf", "8g", 0, 0.5, 0.1245], ["Rh", "2a", 0, 0, 0], ["Ir", "2b", 0, 0, 0.5], ["Ir", "4e", 0, 0, 0.2337]], "relaxed_in": "r²SCAN", "starting_structure": "a calculated one from the Alexandria database"}, "values": {"mean_charges_e": {"Hf": 1.75, "Rh": -1.19, "Ir": -1.93}, "charges_of_unlike_sites_e": {"Ir1": -2.1, "Ir2": -1.85}, "mean_basin_volumes_Å3": {"Hf": 12.6, "Rh": 19.3, "Ir": 23.5}}, "ground_state": {"method": "r²SCAN", "program": "our DFT code", "energy_above_hull_meV_per_atom": 88, "magnetic_order": "none"}, "run_times": {"this_property": ["Our DFT code, r²SCAN single point with Bader charges (8 atoms, 800 k-points): 49 s on 4 vCPUs (Intel Xeon)."]}}